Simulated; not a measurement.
{"formula": "WS2", "space_group": "P-6m2", "property": "Bader charges", "method": {"name": "r²SCAN+rVV10, with Bader's analysis of the density", "program": "our DFT code", "known_error": "In our tests on over 100 crystals, our DFT code's and VASP's mean charges of an element differed by 0.01 e in the median, and by about 0.3 e at most, in perchlorates, where our DFT code's match a calculation with all the electrons."}, "notes": ["A Bader charge is not an oxidation state: in a salt it's usually smaller, and in an alloy it also counts how the atoms share the space.", "Our own script averages the atoms' charges, and gives any maximum of the density on a bond between two like atoms of a non-metal or metalloid to those atoms.", "The values leave out spin–orbit coupling.", "The remaining notes are on the crystal's structure and ground state.", "The gap in r²SCAN+rVV10 is typically 20 to 30% too narrow, by our tests.", "With spin–orbit coupling a gap in r²SCAN+rVV10 is usually too narrow, so it needn't be nearer the real one than the gap without."], "structure": {"cell": {"a": 3.168, "c": 6.833}, "sites": [["W", "1a", 0, 0, 0], ["S", "2h", "1/3", "2/3", 0.2288]], "relaxed_in": "r²SCAN+rVV10", "starting_structure": "a calculated one from the Alexandria database"}, "values": {"mean_charges_e": {"W": 1.46, "S": -0.73}, "mean_basin_volumes_Å3": {"W": 12.7, "S": 23.4}}, "ground_state": {"method": "r²SCAN+rVV10", "program": "our DFT code", "energy_above_hull_meV_per_atom": 24, "magnetic_order": "none"}, "notes_on_the_results": {"notes": ["The remaining notes are on the crystal's structure and ground state.", "The crystal lies 24 meV per atom above another structure of this formula, a measured one (COD 9012191) in space group P6_3/mmc."]}, "run_times": {"this_property": ["Our DFT code, r²SCAN+rVV10 single point with Bader charges (3 atoms, 864 k-points): 9 s on 4 vCPUs (AMD EPYC)."]}}